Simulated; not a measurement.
{"formula": "Ba3ZrRu2O9", "space_group": "P6_3/mmc", "property": "core-level shift in X-ray photoemission", "of": {"line": "O 1s", "reference": "IrO₂, in space group 136"}, "method": {"name": "r²SCAN without spin–orbit coupling, with a core electron lifted to the Fermi level on one atom in a supercell of 90 atoms, and the valence electrons relaxed (ΔSCF). Our own script subtracts the reference crystal's result", "program": "VASP 6.6.1", "known_error": "Our only tests on magnets were ten lines of Fe, Co, Ni, NiO, Co₃Sn₂S₂, CuBi₂O₄ and VN (to which r²SCAN gives moments), of which divalent Cu's lay 1.5 eV below the measured one, and the others from 0.7 below to 0.4 above, while in ionic oxides without moments most lines were about 1 eV too high."}, "notes": ["The sites of O are numbered as the structure lists them, and a value without a site is the mean over its atoms.", "A positive shift is a higher binding energy than the reference's. The initial-state part is from the level's depth in the ground state, and the screening part is positive where the hole is screened less well than in the reference. Satellites, vibrations and surfaces are left out.", "The level's depth is from the crystal's own cell, and the screening part from two runs of the supercell with the same settings, with the hole and without. There the hole's atom is a species of its own, and the others may have softer PAW files.", "The reference was calculated at its measured structure.", "The remaining notes are on the crystal's structure and ground state.", "Without a U, r²SCAN can turn an insulating oxide or halide with moments into a metal.", "r²SCAN can give a metal moments that are too large, or that the real one lacks, and can choose the wrong order."], "caution": "Some of these results are doubtful; see the notes after them.", "structure": {"cell": {"a": 5.804, "c": 14.29}, "sites": [["Ba", "2b", 0, 0, 0.25], ["Ba", "4f", "1/3", "2/3", 0.0922], ["Zr", "2a", 0, 0, 0], ["Ru", "4f", "1/3", "2/3", 0.6637], ["O", "6h", 0.5105, 0.021, 0.25], ["O", "12k", 0.1704, 0.3408, 0.5833]], "relaxed_in": "r²SCAN", "starting_structure": "a measured one from the Crystallography Open Database"}, "values": {"binding_energy_from_the_fermi_level_eV": 528.94, "binding_energy_shift_eV": -1.06, "initial_state_part_eV": -1.37, "screening_part_eV": 0.31, "binding_energy_from_the_fermi_level_by_site_eV": {"O1": 529.02, "O2": 528.9}, "binding_energy_shift_by_site_eV": {"O1": -0.98, "O2": -1.1}, "initial_state_part_by_site_eV": {"O1": -0.95, "O2": -1.59}, "screening_part_by_site_eV": {"O1": -0.03, "O2": 0.48}, "counted_from": "the Fermi level", "reference_counted_from": "the Fermi level"}, "ground_state": {"method": "r²SCAN", "program": "our DFT code", "energy_above_hull_meV_per_atom": 6, "magnetic_order": "ferromagnetic", "kind_of_order_is_decided_in_this_method": false}, "notes_on_the_results": {"notes": ["The spins were started in the crystal's ferromagnetic order. The reference, IrO₂, is calculated with no moments allowed, so any shift includes what the moments themselves do. With the hole, the moments of other atoms changed markedly, which they may have no time to do in photoemission, so the energy may be too low.", "A magnetic oxide or halide that has no gap here may be a false metal, whose orbitals can rearrange throughout the supercell once the hole lowers the symmetry, and so make the hole too cheap. A cell of 30 atoms gives the same cost within 0.1 eV, which shows no sign of such a rearrangement. It doesn't tell whether the real crystal has a gap.", "The remaining notes are on the crystal's structure and ground state.", "The magnetic order is undecided, since the lowest states are too close to rank with confidence.", "The Ru ions lie on a symmetry axis and, by a rough count from the net moment, may have their d level partly filled. Uniform strains that split it led to no clearly lower state, but no run started from a Jahn–Teller distortion that alternates from ion to ion. So r²SCAN could have missed a gap that needs such a distortion, or an order of the orbitals or charges.", "The ground state leaves out spin–orbit coupling, which is strong on Ru, and can change or remove the moments, and with them the order and any gap."]}, "run_times": {"this_property": ["VASP, r²SCAN ground state with its core levels, 2 runs: 61 s (6 atoms, 1,408 k-points) and 26 min (30 atoms, 324 k-points, spin-polarised) on 16 vCPUs (AMD EPYC).", "VASP, r²SCAN ΔSCF core-level binding energy from a ground state and a core-hole run, 5 runs: from 12 min (30 atoms, 81 k-points, spin-polarised) to 59 min (90 atoms, 3×3×3 k-mesh, spin-polarised) on 16 vCPUs, summing to 2.5 h.", "Together these used 47 vCPU-hours.", "Its runs, timed or not, include those on its reference."]}}